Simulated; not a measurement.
{"formula": "Sc2Zr4In3N3", "space_group": "C2/c", "property": "plasma frequency and Fermi velocity", "method": {"name": "r²SCAN", "program": "The DFT code and BoltzTraP2 26.3.1", "known_error": "In our tests on 28 metals, its plasma frequencies missed the measured ones by 13% in the median and were mostly too high, most of all in the magnets Fe and FeSn, at 1.7 and 2.6 times the measured."}, "notes": ["BoltzTraP2 interpolated the bands from 8174 irreducible k-points. The sums over the Fermi surface are at 300 K, without spin–orbit coupling. The plasma frequency is Drude's, unscreened. All electrons are taken to have one mean free path λ, which isn't calculated. Correlations that make electrons heavier are left out."], "values": {"plasma_frequency_eV": 3.09, "rms_fermi_velocity_1e5_m_per_s": 5.1, "resistivity_times_mean_free_path_1e-16_ohm_m2": 27.4, "lowest_plasma_frequency_eV": 1.88, "highest_plasma_frequency_eV": 3.57, "resistivity_times_mean_free_path_along_best_axis_1e-16_ohm_m2": 20.8, "resistivity_times_mean_free_path_along_worst_axis_1e-16_ohm_m2": 69.3}, "structure": {"cell": {"a": 9.916, "b": 5.73, "c": 15.071, "beta": 102.6}, "sites": [["Sc", "8f", 0.055, 0.0822, 0.9183], ["Zr", "8f", 0.11, 0.4151, 0.0814], ["Zr", "8f", 0.224, 0.4174, 0.4186], ["In", "4e", 0, 0.5828, 0.25], ["In", "8f", 0.1674, 0.0845, 0.2504], ["N", "4c", 0.25, 0.25, 0], ["N", "8f", 0.0826, 0.2476, 0.5]], "relaxed_in": "r²SCAN", "starting_structure": "a calculated one from the Open Quantum Materials Database"}, "ground_state": {"method": "r²SCAN", "program": "dft", "energy_above_hull_meV_per_atom": 8, "magnetic_order": "none"}, "notes_on_the_results": {"notes": ["The plasma frequency is 3.57 eV along a, 3.51 along b and 1.88 normal to the ab plane, with a root mean square of 3.09. On their own k-mesh, these sums have 0.24 states per eV and atom at the Fermi level.", "The resistivity times λ is 20.8 × 10⁻¹⁶ Ω m² along a, 21.3 along b and 69.3 normal to the ab plane, with a harmonic mean of 27.4."]}, "run_times": {"this_property": ["r²SCAN single point with band energies, 19 runs (24 atoms, 120 k-points): from 24 s (bands at 57 k-points) to 2.8 min (bands at 971 k-points) on 16 vCPUs, summing to 32 min.", "BoltzTraP2, band interpolation and Boltzmann transport, 5 runs (24 atoms): from 4 s (7 bands, 57 irreducible k-points) to 53 s (8 bands, 2,913 irreducible k-points) on 4 vCPUs (AMD EPYC), summing to 74 s.", "BoltzTraP2, band interpolation and Boltzmann transport (24 atoms, 8 bands, 8,174 irreducible k-points): 3.1 min on 32 vCPUs (AMD EPYC).", "Together these used 10 vCPU-hours."]}}